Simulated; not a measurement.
{"formula": "K2CuCl3", "space_group": "Pnma", "property": "lattice thermal conductivity", "of": {"temperature_K": 600}, "method": {"name": "the phonons' Boltzmann equation with three-phonon, four-phonon and isotope scattering, and wave-like tunnelling between branches, on forces from r²SCAN+rVV10", "program": "The DFT code, phono3py 4.13 and FourPhonon 1.3, with our own scripts for the force constants", "known_error": "In our tests near 300 K, some in PBEsol, crystals that were too anharmonic for this method or had imaginary modes came out at 0.3 to 4 times the measured value."}, "notes": ["The crystal is taken as perfectly ordered, and any mixing of its elements on one kind of site, as in a solid solution, would usually lower the conductivity, and greatly if their masses differ widely.", "An element's sites are numbered in the order in which the structure lists them.", "Wavevectors q are in the reciprocal axes of the conventional cell.", "The remaining notes are on the crystal's structure and ground state.", "r²SCAN+rVV10 puts Cu's and Ag's filled d levels too high, so such a compound's gap is typically 1 to 2 eV too narrow, and can close."], "caution": "Some of these results are doubtful; see the notes after them.", "values": {"conductivity_W_per_m_K": null}, "structure": {"cell": {"a": 11.866, "b": 4.058, "c": 12.431}, "sites": [["K", "4c", 0.0133, 0.25, 0.1746], ["K", "4c", 0.174, 0.25, 0.5189], ["Cu", "4c", 0.2546, 0.25, 0.8014], ["Cl", "4c", 0.1346, 0.25, 0.9484], ["Cl", "4c", 0.2769, 0.25, 0.2107], ["Cl", "4c", 0.4405, 0.25, 0.8604]], "relaxed_in": "r²SCAN+rVV10", "starting_structure": "a calculated one from the Materials Project"}, "ground_state": {"method": "r²SCAN+rVV10", "program": "dft", "energy_above_hull_meV_per_atom": 0, "magnetic_order": "none"}, "notes_on_the_results": {"notes": ["The conductivity isn't settled, since in displacements as large as thermal motion's at 600 K the cubic forces are 47.8% of the harmonic ones, and we trust force constants of the lattice at rest only up to 30%. The fitted force constants give no imaginary phonon.", "Its phonons' widths are on average 18.6% of their frequencies, counting none as over 100%, where we trust this perturbation theory only up to 8%. Without four-phonon scattering, whose calculated rates are unsure once they are so high, the mean width would be 11.2%. The solution itself came to 0.53 W/(m K), as a mean over directions. That and the figures below may be far off, and count as no values. In our tests, crystals that were too anharmonic mostly came out at 0.4 to 0.9 times their measured conductivities, but CuI at 4 times. The force constants were fitted to the forces in 58 randomly displaced supercells, with Born charges found by perturbation theory with r²SCAN.", "By direction, the solution came to 0.52 W/(m K) along a, 0.59 along b and 0.48 along c.", "The heat capacity is 1.64 MJ/(m³ K). In displacements as large as classical thermal motion's, the cubic forces are 48% of the harmonic ones. The strongest bonds set that figure, which says little of a loosely held atom. Over all the modes, most of which carry little heat, the phonons' widths are on average 18.6% of their frequencies, and would be 11.2% without four-phonon scattering. Four-phonon collisions make 20% of the scattering of those that carry the heat.", "Half of the heat is carried by phonons below 32 cm⁻¹, and nine tenths below 100, in a spectrum that reaches 245. Half is carried by free paths of over 5.4 nm, in modes that hold 0.60% of the heat capacity. Half is carried by phonons that are faster than 1.9 km/s, and half by those that live longer than 2.5 ps. These medians follow whichever modes still carry the heat, so more scattering can raise them.", "By frequency, in steps of 20 cm⁻¹ from zero, the shares of the heat are 18, 45, 17, 5, 5, 4 and 3%, with 3% above 140. By branch, counted from the lowest at each wavevector, the first 6 carry 22, 22, 23, 4, 3 and 2%, and the other 66 together 23%.", "These are the 8 modes with the largest shares of the heat on this mesh of 325 wavevectors, each with its number of equivalent wavevectors, its frequency, speed and lifetime, and their joint share: branch 3 at q = (0, 0, 1/5), ×2, 21 cm⁻¹, 3.9 km/s, 11 ps, 4.3%; branch 3 at q = (1/5, 0, 0), ×2, 22 cm⁻¹, 3.7 km/s, 8.2 ps, 3.4%; branch 3 at q = (0, 1/13, 0), ×2, 25 cm⁻¹, 3.8 km/s, 6.2 ps, 3.1%; branch 1 at q = (0, 1/13, 1/5), ×4, 16 cm⁻¹, 1.9 km/s, 16 ps, 3.0%; branch 3 at q = (1/5, 0, 1/5), ×4, 30 cm⁻¹, 3.6 km/s, 4.1 ps, 2.7%; branch 1 at q = (1/5, 1/13, 1/5), ×8, 20 cm⁻¹, 2.0 km/s, 6.5 ps, 2.4%; branch 3 at q = (1/5, 1/13, 0), ×4, 31 cm⁻¹, 3.5 km/s, 3.4 ps, 2.2%; branch 3 at q = (1/5, 1/13, 1/5), ×8, 37 cm⁻¹, 3.2 km/s, 2.1 ps, 2.1%. The modes nearest Γ also stand for the longer waves that the mesh misses, so their shares, and those of the lowest frequencies, depend on the mesh. The four-phonon rates are sampled at random, so the lifetime and share of a mode that is scattered mostly that way can be far off.", "It would be 14% higher without four-phonon scattering, the same with one isotope of each element, and the same by relaxation times, which treat every collision as resisting the flow. Tunnelling between modes gives 51% of it, or 0.27 W/(m K), which is left out of the shares of the heat above. Our own correction for the longest sound waves, which phono3py's mesh samples poorly, gives 8% of the conductivity. In grains of 100 nm, whose walls scatter every phonon, it is 0.50 W/(m K), or 94% as much. That includes 0.27 W/(m K) of tunnelling, which was calculated again with the walls' scattering added to the modes' widths. Of the heat in those grains, tunnelling aside, half is carried below 33 cm⁻¹ and nine tenths below 105, and the lowest three branches carry 64%. With tunnelling, the conductivity within such a grain is 0.49 W/(m K) along a, 0.56 along b and 0.45 along c. Tunnelling isn't calculated again for the mean values without four-phonon scattering and with one isotope of each element, but is held at 0.27 W/(m K).", "By the fitted force constants, the lowest optical mode at Γ is 41 cm⁻¹, moving the atoms mostly along b, with 63% of its kinetic energy on Cu, 26% on Cl (20% on Cl2) and 11% on K (11% on K2); and the lowest mode of the waves that double the cell, at q = (1/2, 0, 0), is 27 cm⁻¹, moving the atoms mostly along b, with 38% of its kinetic energy on Cl (16% on Cl2 and 11% on Cl1), 35% on Cu and 26% on K (14% on K2 and 12% on K1). Under 40 cm⁻¹ the fit can be off by tens of cm⁻¹, and can hide a weak instability. A mode can be low because its atoms are heavy, so these shares needn't show which atom is held most loosely.", "At 600 K its phonons are strongly damped. Heat then also shifts their frequencies, which is left out, and can change the value by a third or more.", "A separate calculation of its harmonic spectrum, by frozen waves, found no imaginary mode at its own wavevectors."]}, "run_times": {"this_property": ["Drawing of randomly displaced supercells: 2 s on 4 vCPUs (AMD EPYC).", "r²SCAN+rVV10 single point, 54 runs: from 10 s (96 atoms, 1 k-point) to 38 s (120 atoms, 4 k-points) on 16 vCPUs (AMD EPYC), summing to 15 min.", "r²SCAN+rVV10 single point, 8 runs (72 atoms, 1 k-point): 18 to 23 s each on 4 vCPUs (AMD EPYC), summing to 2.8 min.", "r²SCAN DFPT permittivity and Born charges with their ground state (24 atoms, 32 k-points, further k-points of its own for the field's response): 45 s on 16 vCPUs (AMD EPYC).", "phono3py and FourPhonon, phonon Boltzmann transport with three-phonon scattering and randomly sampled four-phonon processes, after a fit of force constants to given forces (24 atoms, 325 three-phonon q-points): 5.9 min on 16 vCPUs (AMD EPYC).", "Together these used 5.9 vCPU-hours."]}}